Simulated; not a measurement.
{"formula": "Ti2CoNi9", "space_group": "P4/mmm", "property": "Bader charges", "method": {"name": "r²SCAN, with Bader's analysis of the density", "program": "our DFT code", "known_error": "In our tests on over 100 crystals, our DFT code's and VASP's mean charges of an element differed by 0.01 e in the median, and by about 0.3 e at most, in perchlorates, where our DFT code's match a calculation with all the electrons."}, "notes": ["Sites are numbered by element in the order of the structure's list, and are given only where an element's atoms differ by 0.05 e or more.", "A Bader charge is not an oxidation state: in a salt it's usually smaller, and in an alloy it also counts how the atoms share the space.", "Our own script averages the atoms' charges, and gives any maximum of the density on a bond between two like atoms of a non-metal or metalloid to those atoms.", "Electrons between the atoms, as in an electride, count as an atom's unless the density has a maximum there.", "The remaining notes are on the crystal's structure and ground state.", "r²SCAN puts the magnetic metals Cr, Fe and Co too low in energy beside many of their compounds, so one that has been made can seem unstable, most of all where that element is among its competing phases.", "r²SCAN can give a metal moments that are too large, or that the real one lacks, and can choose the wrong order."], "caution": "The crystal's structure or ground state is in some doubt; see the notes after the results.", "values": {"mean_charges_e": {"Ti": 1.45, "Co": 0.27, "Ni": -0.35}, "charges_of_unlike_sites_e": {"Ni1": -0.07, "Ni2": -0.47, "Ni3": -0.49, "Ni4": -0.3}, "mean_basin_volumes_Å3": {"Ti": 8.8, "Co": 10.5, "Ni": 11.8}}, "structure": {"cell": {"a": 3.551, "c": 10.627}, "sites": [["Ti", "2g", 0, 0, 0.3294], ["Co", "1a", 0, 0, 0], ["Ni", "1c", 0.5, 0.5, 0], ["Ni", "2e", 0, 0.5, 0.5], ["Ni", "2h", 0.5, 0.5, 0.3318], ["Ni", "4i", 0, 0.5, 0.1618]], "relaxed_in": "r²SCAN", "starting_structure": "a calculated one from the Alexandria database"}, "ground_state": {"method": "r²SCAN", "program": "our DFT code", "energy_above_hull_meV_per_atom": 36, "magnetic_order": "ferromagnetic", "kind_of_order_is_decided_in_this_method": false}, "notes_on_the_results": {"notes": ["The remaining notes are on the crystal's structure and ground state.", "The magnetic order is undecided, since the lowest states are too close to rank with confidence."]}, "run_times": {"this_property": ["Our DFT code, r²SCAN single point with Bader charges (12 atoms, 784 k-points, spin-polarised): 52 s on 16 vCPUs (AMD EPYC)."]}}